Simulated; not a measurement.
{"material": "amorphous Ta₀.₆La₀.₄O₂.₁ on Si", "family": "amorphous insulators on silicon, germanium and other cubic channels", "design": {"channel": "Si", "host": "Ta", "guest": "La", "share": 0.4, "nitrogen": 0}, "what": "one periodic stack of amorphous Ta₀.₆La₀.₄O₂.₁ and Si(001), with two interfaces", "formula": "La14Ta20O87Si88", "method": "A stack is periodic, with two abrupt interfaces on Si(001), and has no native oxide, interlayer, hydrogen or fixed charge. The insulator has just enough extra anions to take the electrons of the faces' cut bonds. The insulator was melted and quenched between the faces by the learned potential PET-MAD, with every mass set to 25 u, under restraints that keep the channel whole, its back bonds free of anions, the anions apart and the film unpolarised. Then r²SCAN relaxed it for up to about eight steps at one k-point, with the channel's inner planes held, and lined up the two sides by the potentials at their atoms. The insulator's edges are medians over 6 cells of the glass alone, which PET-MAD quenched and r²SCAN relaxed. They are from PBE0 with 1/ε∞ of exact exchange, in one snapshot of PET-MAD's zero-point and 300 K vibrations. The channel's edges are HSE06's at r²SCAN's lattice, with the valence edge raised as spin–orbit coupling raises r²SCAN's. The code is our DFT code, but for the channel's lattice and spin–orbit shift and the glass's ε∞, which are VASP's.", "check_against_measurements": {"summary": "This method failed its check, against internal photoemission from one group on 12 channels and photoemission from seven groups on silicon. Between channels, a change in the insulator's conduction edge over the channel's valence edge was 0.68 eV off (root mean square), where 0.5 was allowed and predicting no change gives 0.70. A change of insulator was 0.69 eV off for electrons, against 0.64, and 0.87 for holes, against 0.92. Without silica, both were about twice as far off as predicting no change. Against internal photoemission, the conduction edges of insulators other than silica lay 0.5 eV too low on silicon, on average, and 0.5 eV too high on germanium. Barriers for holes were 0.7 eV too high on average, and Al₂O₃'s and HfO₂'s on silicon 0.9 to 2.3 eV too high. Nine of the alloy channels weren't compared, SiGe among them. The channel's gap, which the barrier for electrons subtracts, is unchecked, as are the density, the permittivity and the bonds.", "properties": {}}, "caveats": ["The potential feels no long-range field, and it sets where the ions near the interface end up, and so the interface's dipole. Melting eight pairs again in r²SCAN moved their mean barriers by up to 0.7 eV, and the standard errors leave that out.", "A stack has a gap if r²SCAN gives it over 0.3 eV at its one k-point. The others are averaged in, and the mean is unsound if they are the majority.", "By our own rule, a cell is partly crystallised if its cations' strongest Bragg peak is over half a perfect crystal's. Glassy ones have 0.15 to 0.4 of it, and some lie between.", "The hybrid's gaps of these glasses can miss those of real films by about 2 eV either way. Silica's is 9.9 eV against a measured 8.9 (Afanas'ev and Stesmans, 2000)."], "against_photoemission": "This very pair wasn't compared. In the check's Ta₂O₅ on Si, the barrier for holes is 0.53 eV above one group's measured value. This design may miss by another amount.", "this_stack": {"electron_barrier_ev": 0.865, "hole_barrier_ev": 3.883, "r2scan_gap_at_one_k_point_ev": 1.038}, "mean_of_all_stacks": {"electron_barrier_ev": 1.12, "hole_barrier_ev": 3.628, "percent_with_a_gap": 90.0}, "partly_crystallised": false, "strongest_bragg_peak_of_the_cations": 0.277, "mean_atom_of_the_channel_faces": {"bonds_to_insulator_anions": 2.0, "bonds_to_insulator_cations": 0.0, "bonds_along_the_face": 0.0, "share_with_under_four_bonds": 0.0}, "largest_force_left_ev_angstrom": 0.134, "quench_ps": 13.8, "structure_from_learned_potential": {"lattice_angstrom": [[10.88, 0.0, 0.0], [0.0, 10.88, 0.0], [0.0, 0.0, 31.56]], "sites_fractional": [["Si", 0.0369, 0.0135, 0.434], ["Si", 0.2427, 0.2237, 0.4325], ["Si", 0.0083, 0.5241, 0.4335], ["Si", 0.2234, 0.7251, 0.4335], ["Si", 0.5256, 0.0203, 0.4341], ["Si", 0.7344, 0.2237, 0.4281], ["Si", 0.5204, 0.5171, 0.4273], ["Si", 0.7271, 0.7217, 0.4299], ["Si", 0.1251, 0.3741, 0.3935], ["Si", 0.3794, 0.1185, 0.3882], ["Si", 0.1295, 0.8712, 0.3875], ["Si", 0.3725, 0.6267, 0.3891], ["Si", 0.6284, 0.3714, 0.3863], ["Si", 0.8818, 0.1132, 0.3903], ["Si", 0.6244, 0.8733, 0.3902], ["Si", 0.8752, 0.6258, 0.3866], ["Si", 1.0, 0.2501, 0.3474], ["Si", 0.2525, 0.9972, 0.3446], ["Si", 0.9995, 0.7528, 0.3445], ["Si", 0.2483, 0.4972, 0.3467], ["Si", 0.4987, 0.249, 0.3447], ["Si", 0.7518, 0.996, 0.346], ["Si", 0.4969, 0.7524, 0.3458], ["Si", 0.7515, 0.4988, 0.3441], ["Si", 0.125, 0.125, 0.3016], ["Si", 0.375, 0.375, 0.3016], ["Si", 0.125, 0.625, 0.3016], ["Si", 0.375, 0.875, 0.3016], ["Si", 0.625, 0.125, 0.3016], ["Si", 0.875, 0.375, 0.3016], ["Si", 0.625, 0.625, 0.3016], ["Si", 0.875, 0.875, 0.3016], ["Si", 0.0, 0.0, 0.2585], ["Si", 0.25, 0.25, 0.2585], ["Si", 0.0, 0.5, 0.2585], ["Si", 0.25, 0.75, 0.2585], ["Si", 0.5, 0.0, 0.2585], ["Si", 0.75, 0.25, 0.2585], ["Si", 0.5, 0.5, 0.2585], ["Si", 0.75, 0.75, 0.2585], ["Si", 0.125, 0.375, 0.2155], ["Si", 0.375, 0.125, 0.2155], ["Si", 0.125, 0.875, 0.2155], ["Si", 0.375, 0.625, 0.2155], ["Si", 0.625, 0.375, 0.2155], ["Si", 0.875, 0.125, 0.2155], ["Si", 0.625, 0.875, 0.2155], ["Si", 0.875, 0.625, 0.2155], ["Si", 0.0, 0.25, 0.1724], ["Si", 0.25, 0.0, 0.1724], ["Si", 0.0, 0.75, 0.1724], ["Si", 0.25, 0.5, 0.1724], ["Si", 0.5, 0.25, 0.1724], ["Si", 0.75, 0.0, 0.1724], ["Si", 0.5, 0.75, 0.1724], ["Si", 0.75, 0.5, 0.1724], ["Si", 0.125, 0.125, 0.1293], ["Si", 0.375, 0.375, 0.1293], ["Si", 0.125, 0.625, 0.1293], ["Si", 0.375, 0.875, 0.1293], ["Si", 0.625, 0.125, 0.1293], ["Si", 0.875, 0.375, 0.1293], ["Si", 0.625, 0.625, 0.1293], ["Si", 0.875, 0.875, 0.1293], ["Si", 0.9954, 0.0048, 0.0861], ["Si", 0.2553, 0.2475, 0.0874], ["Si", 0.0032, 0.498, 0.0854], ["Si", 0.2508, 0.7494, 0.0852], ["Si", 0.5031, 0.9966, 0.0834], ["Si", 0.7554, 0.2445, 0.0854], ["Si", 0.4957, 0.5017, 0.0873], ["Si", 0.7475, 0.7532, 0.087], ["Si", 0.1338, 0.3698, 0.0437], ["Si", 0.3804, 0.1299, 0.042], ["Si", 0.1227, 0.8797, 0.0456], ["Si", 0.3776, 0.6258, 0.041], ["Si", 0.6218, 0.3704, 0.0481], ["Si", 0.8769, 0.1249, 0.0373], ["Si", 0.6257, 0.8661, 0.0385], ["Si", 0.8787, 0.6327, 0.046], ["Si", 0.0384, 0.2292, 0.9978], ["Si", 0.2346, 0.0177, 0.0042], ["Si", 0.9846, 0.7733, 0.0016], ["Si", 0.2767, 0.4739, 0.001], ["Si", 0.4941, 0.2705, 0.9983], ["Si", 0.7695, 0.972, 0.9955], ["Si", 0.5263, 0.7111, 0.9938], ["Si", 0.733, 0.5149, 0.0114], ["La", 0.6496, 0.095, 0.8899], ["Ta", 0.6326, 0.9181, 0.643], ["O", 0.0483, 0.7003, 0.5859], ["O", 0.6219, 0.3729, 0.5188], ["La", 0.9439, 0.7427, 0.8969], ["Ta", 0.0101, 0.3913, 0.6875], ["O", 0.306, 0.3127, 0.903], ["O", 0.9914, 0.757, 0.6636], ["O", 0.4713, 0.7357, 0.9478], ["Ta", 0.7295, 0.2398, 0.7386], ["O", 0.8072, 0.9405, 0.6349], ["Ta", 0.716, 0.5977, 0.8468], ["O", 0.3796, 0.321, 0.6857], ["O", 0.883, 0.5868, 0.8361], ["O", 0.7172, 0.7271, 0.8821], ["O", 0.3646, 0.3896, 0.5523], ["O", 0.0831, 0.9355, 0.6108], ["O", 0.2172, 0.5012, 0.9544], ["Ta", 0.7907, 0.4193, 0.5081], ["O", 0.1351, 0.1247, 0.4446], ["La", 0.9661, 0.3934, 0.803], ["O", 0.4127, 0.5578, 0.6771], ["O", 0.1042, 0.2914, 0.6562], ["O", 0.3872, 0.7343, 0.8325], ["O", 0.9314, 0.9407, 0.8588], ["O", 0.2389, 0.7518, 0.6478], ["O", 0.9562, 0.506, 0.6419], ["O", 0.3318, 0.937, 0.556], ["O", 0.3416, 0.0066, 0.7698], ["Ta", 0.9293, 0.8304, 0.6138], ["O", 0.016, 0.9456, 0.4783], ["O", 0.8795, 0.8715, 0.9826], ["O", 0.6317, 0.6001, 0.9857], ["O", 0.2135, 0.5006, 0.6134], ["La", 0.1342, 0.8573, 0.5278], ["O", 0.7048, 0.9733, 0.821], ["O", 0.9966, 0.4968, 0.9047], ["O", 0.218, 0.0354, 0.8861], ["O", 0.2578, 0.5306, 0.865], ["O", 0.5361, 0.4556, 0.7472], ["O", 0.8581, 0.3156, 0.7045], ["O", 0.3691, 0.9055, 0.6847], ["Ta", 0.4095, 0.7299, 0.6919], ["O", 0.9012, 0.1678, 0.8263], ["O", 0.9265, 0.494, 0.4757], ["Ta", 0.4838, 0.9881, 0.5418], ["O", 0.2994, 0.6935, 0.7353], ["O", 0.6056, 0.9968, 0.693], ["O", 0.7393, 0.3473, 0.7863], ["O", 0.8099, 0.4298, 0.9771], ["O", 0.9796, 0.9267, 0.769], ["La", 0.3294, 0.1552, 0.8431], ["La", 0.4367, 0.1144, 0.7074], ["O", 0.5623, 0.4963, 0.8379], ["O", 0.8536, 0.3742, 0.5582], ["La", 0.7579, 0.5067, 0.6087], ["O", 0.4527, 0.4533, 0.467], ["O", 0.6759, 0.5349, 0.6837], ["O", 0.309, 0.9451, 0.9692], ["O", 0.0925, 0.3133, 0.8614], ["Ta", 0.213, 0.9411, 0.6535], ["O", 0.7785, 0.7756, 0.4755], ["O", 0.7885, 0.721, 0.5998], ["Ta", 0.8677, 0.0127, 0.8065], ["O", 0.7465, 0.5886, 0.5332], ["O", 0.5414, 0.7366, 0.7308], ["Ta", 0.1658, 0.9766, 0.7683], ["O", 0.0825, 0.3613, 0.7427], ["O", 0.7354, 0.468, 0.8943], ["O", 0.7122, 0.0126, 0.9509], ["O", 0.673, 0.6803, 0.7945], ["O", 0.4716, 0.9892, 0.8605], ["O", 0.9016, 0.8611, 0.5501], ["Ta", 0.5378, 0.3558, 0.799], ["La", 0.5265, 0.8692, 0.7984], ["O", 0.1513, 0.7509, 0.8744], ["Ta", 0.2251, 0.6799, 0.8283], ["La", 0.2795, 0.4735, 0.7399], ["Ta", 0.1152, 0.6187, 0.6342], ["O", 0.2877, 0.0874, 0.6406], ["O", 0.5352, 0.2632, 0.8555], ["La", 0.2931, 0.3057, 0.6147], ["O", 0.6184, 0.8535, 0.5433], ["O", 0.5647, 0.1974, 0.7681], ["La", 0.0037, 0.7147, 0.7384], ["O", 0.551, 0.7693, 0.6469], ["O", 0.1729, 0.8194, 0.7926], ["O", 0.3669, 0.34, 0.7959], ["O", 0.1318, 0.5718, 0.7918], ["O", 0.55, 0.0082, 0.602], ["O", 0.2612, 0.7867, 0.4776], ["O", 0.3199, 0.2527, 0.4755], ["Ta", 0.7086, 0.6354, 0.7344], ["O", 0.8018, 0.0943, 0.7511], ["O", 0.792, 0.768, 0.7179], ["Ta", 0.5328, 0.4207, 0.6785], ["Ta", 0.1736, 0.4246, 0.9005], ["O", 0.1341, 0.1026, 0.8038], ["La", 0.4981, 0.4158, 0.909], ["Ta", 0.7614, 0.7651, 0.5351], ["O", 0.1129, 0.5516, 0.6953], ["Ta", 0.868, 0.3891, 0.9236], ["O", 0.6305, 0.6113, 0.4444], ["O", 0.4771, 0.1604, 0.5372], ["O", 0.5521, 0.2448, 0.9512], ["O", 0.6171, 0.2616, 0.6915], ["O", 0.115, 0.6241, 0.4467], ["O", 0.8275, 0.2334, 0.9054], ["La", 0.3423, 0.8626, 0.9068], ["O", 0.8605, 0.5547, 0.7483], ["O", 0.6229, 0.1329, 0.4455], ["O", 0.1411, 0.978, 0.7064], ["O", 0.4842, 0.9696, 0.4807], ["La", 0.0312, 0.1165, 0.8907], ["O", 0.0401, 0.7163, 0.959], ["O", 0.3965, 0.386, 0.9867], ["O", 0.8005, 0.2838, 0.4693], ["Ta", 0.4514, 0.3249, 0.5098], ["O", 0.1301, 0.1139, 0.9833], ["O", 0.0206, 0.2958, 0.9507], ["O", 0.5571, 0.4068, 0.6217]]}, "structure_after_r2scan": {"lattice_angstrom": [[10.88, 0.0, 0.0], [0.0, 10.88, 0.0], [0.0, 0.0, 31.56]], "sites_fractional": [["Si", 0.036, 0.0155, 0.4324], ["Si", 0.2413, 0.2248, 0.431], ["Si", 0.0081, 0.5252, 0.432], ["Si", 0.2225, 0.7263, 0.4319], ["Si", 0.5247, 0.0221, 0.4323], ["Si", 0.7341, 0.2251, 0.4282], ["Si", 0.5188, 0.5194, 0.4269], ["Si", 0.7264, 0.723, 0.4288], ["Si", 0.1246, 0.375, 0.3931], ["Si", 0.3783, 0.1199, 0.3874], ["Si", 0.1287, 0.8725, 0.387], ["Si", 0.3719, 0.6276, 0.3886], ["Si", 0.6276, 0.3725, 0.387], ["Si", 0.8811, 0.116, 0.3902], ["Si", 0.6238, 0.8744, 0.3895], ["Si", 0.8745, 0.6267, 0.3861], ["Si", 0.0004, 0.2507, 0.3469], ["Si", 0.2523, 0.9973, 0.344], ["Si", 0.9997, 0.753, 0.344], ["Si", 0.248, 0.4975, 0.3463], ["Si", 0.4995, 0.2496, 0.3444], ["Si", 0.7523, 0.9975, 0.3456], ["Si", 0.497, 0.752, 0.3452], ["Si", 0.7508, 0.4986, 0.3439], ["Si", 0.125, 0.125, 0.3016], ["Si", 0.375, 0.375, 0.3016], ["Si", 0.125, 0.625, 0.3016], ["Si", 0.375, 0.875, 0.3016], ["Si", 0.625, 0.125, 0.3016], ["Si", 0.875, 0.375, 0.3016], ["Si", 0.625, 0.625, 0.3016], ["Si", 0.875, 0.875, 0.3016], ["Si", 0.0, 0.0, 0.2585], ["Si", 0.25, 0.25, 0.2585], ["Si", 0.0, 0.5, 0.2585], ["Si", 0.25, 0.75, 0.2585], ["Si", 0.5, 0.0, 0.2585], ["Si", 0.75, 0.25, 0.2585], ["Si", 0.5, 0.5, 0.2585], ["Si", 0.75, 0.75, 0.2585], ["Si", 0.125, 0.375, 0.2155], ["Si", 0.375, 0.125, 0.2155], ["Si", 0.125, 0.875, 0.2155], ["Si", 0.375, 0.625, 0.2155], ["Si", 0.625, 0.375, 0.2155], ["Si", 0.875, 0.125, 0.2155], ["Si", 0.625, 0.875, 0.2155], ["Si", 0.875, 0.625, 0.2155], ["Si", 0.0, 0.25, 0.1724], ["Si", 0.25, 0.0, 0.1724], ["Si", 0.0, 0.75, 0.1724], ["Si", 0.25, 0.5, 0.1724], ["Si", 0.5, 0.25, 0.1724], ["Si", 0.75, 0.0, 0.1724], ["Si", 0.5, 0.75, 0.1724], ["Si", 0.75, 0.5, 0.1724], ["Si", 0.125, 0.125, 0.1293], ["Si", 0.375, 0.375, 0.1293], ["Si", 0.125, 0.625, 0.1293], ["Si", 0.375, 0.875, 0.1293], ["Si", 0.625, 0.125, 0.1293], ["Si", 0.875, 0.375, 0.1293], ["Si", 0.625, 0.625, 0.1293], ["Si", 0.875, 0.875, 0.1293], ["Si", 0.9956, 0.0043, 0.0858], ["Si", 0.2545, 0.2486, 0.0874], ["Si", 0.0014, 0.4992, 0.0855], ["Si", 0.25, 0.7505, 0.0853], ["Si", 0.5025, 0.9966, 0.0832], ["Si", 0.7546, 0.2451, 0.0855], ["Si", 0.4943, 0.5022, 0.0874], ["Si", 0.7465, 0.7538, 0.0864], ["Si", 0.1302, 0.3697, 0.0437], ["Si", 0.3796, 0.1311, 0.042], ["Si", 0.123, 0.8795, 0.0448], ["Si", 0.3748, 0.6262, 0.0409], ["Si", 0.6201, 0.3708, 0.0484], ["Si", 0.8748, 0.1249, 0.0372], ["Si", 0.6226, 0.8657, 0.0371], ["Si", 0.8774, 0.6328, 0.0451], ["Si", 0.0353, 0.2286, 0.9981], ["Si", 0.2332, 0.021, 0.0041], ["Si", 0.9829, 0.7748, 0.0014], ["Si", 0.2734, 0.4735, 0.0018], ["Si", 0.4915, 0.2737, 0.9986], ["Si", 0.7685, 0.9725, 0.9955], ["Si", 0.5216, 0.7085, 0.9927], ["Si", 0.7286, 0.5159, 0.0116], ["La", 0.6428, 0.1017, 0.891], ["Ta", 0.6304, 0.9264, 0.6417], ["O", 0.0426, 0.7055, 0.5852], ["O", 0.6194, 0.3813, 0.5168], ["La", 0.9353, 0.7517, 0.8977], ["Ta", 0.0044, 0.3998, 0.6887], ["O", 0.3071, 0.3203, 0.9031], ["O", 0.9867, 0.7641, 0.6625], ["O", 0.463, 0.7269, 0.9463], ["Ta", 0.7236, 0.2469, 0.7391], ["O", 0.8054, 0.9505, 0.6342], ["Ta", 0.7113, 0.6052, 0.8471], ["O", 0.375, 0.33, 0.6845], ["O", 0.8784, 0.5949, 0.836], ["O", 0.71, 0.7371, 0.881], ["O", 0.3613, 0.3881, 0.5521], ["O", 0.0791, 0.9432, 0.6101], ["O", 0.2121, 0.5011, 0.955], ["Ta", 0.79, 0.4222, 0.5074], ["O", 0.1341, 0.1263, 0.4442], ["La", 0.9655, 0.4, 0.8042], ["O", 0.4089, 0.5666, 0.6762], ["O", 0.0961, 0.2988, 0.657], ["O", 0.3812, 0.7425, 0.8328], ["O", 0.9238, 0.9496, 0.8592], ["O", 0.2341, 0.7585, 0.6469], ["O", 0.952, 0.5124, 0.6417], ["O", 0.3288, 0.9468, 0.5538], ["O", 0.3394, 0.0115, 0.7683], ["Ta", 0.9252, 0.8405, 0.6126], ["O", 0.0134, 0.9467, 0.4768], ["O", 0.8785, 0.8728, 0.9818], ["O", 0.6278, 0.5977, 0.984], ["O", 0.2068, 0.5087, 0.6121], ["La", 0.134, 0.8616, 0.5256], ["O", 0.7003, 0.9837, 0.8207], ["O", 0.9923, 0.4938, 0.9024], ["O", 0.2112, 0.0408, 0.8855], ["O", 0.253, 0.54, 0.8659], ["O", 0.5305, 0.4637, 0.7471], ["O", 0.8539, 0.3228, 0.7057], ["O", 0.3655, 0.9141, 0.6828], ["Ta", 0.4064, 0.7387, 0.691], ["O", 0.9024, 0.1771, 0.8246], ["O", 0.9262, 0.4939, 0.4744], ["Ta", 0.4827, 0.9929, 0.5395], ["O", 0.2968, 0.7024, 0.7346], ["O", 0.6009, 0.0083, 0.6909], ["O", 0.7334, 0.3555, 0.7865], ["O", 0.8056, 0.4287, 0.9776], ["O", 0.9748, 0.9341, 0.7691], ["La", 0.321, 0.1651, 0.8438], ["La", 0.4321, 0.1239, 0.7064], ["O", 0.5575, 0.5051, 0.8383], ["O", 0.8503, 0.3785, 0.5581], ["La", 0.7562, 0.515, 0.6072], ["O", 0.4473, 0.4613, 0.4671], ["O", 0.6725, 0.544, 0.6835], ["O", 0.3106, 0.9524, 0.9683], ["O", 0.0988, 0.3135, 0.8606], ["Ta", 0.2088, 0.9482, 0.6527], ["O", 0.7782, 0.7783, 0.4743], ["O", 0.7841, 0.7305, 0.5993], ["Ta", 0.8641, 0.0219, 0.806], ["O", 0.749, 0.5931, 0.5327], ["O", 0.5377, 0.7446, 0.7301], ["Ta", 0.1635, 0.983, 0.7672], ["O", 0.0805, 0.3709, 0.7434], ["O", 0.7328, 0.4793, 0.8954], ["O", 0.7142, 0.014, 0.95], ["O", 0.6701, 0.687, 0.794], ["O", 0.4659, 0.9947, 0.8612], ["O", 0.8984, 0.8681, 0.5493], ["Ta", 0.5323, 0.3642, 0.7995], ["La", 0.5225, 0.8762, 0.7994], ["O", 0.1427, 0.76, 0.8737], ["Ta", 0.2189, 0.6878, 0.8283], ["La", 0.2776, 0.4827, 0.7392], ["Ta", 0.1088, 0.6262, 0.6336], ["O", 0.2814, 0.0972, 0.6406], ["O", 0.5301, 0.2717, 0.8553], ["La", 0.2821, 0.3125, 0.6142], ["O", 0.6158, 0.8582, 0.5413], ["O", 0.5578, 0.2067, 0.7674], ["La", 0.0003, 0.724, 0.7376], ["O", 0.5482, 0.7779, 0.6466], ["O", 0.1674, 0.8259, 0.7918], ["O", 0.3613, 0.3501, 0.7958], ["O", 0.1286, 0.5793, 0.7917], ["O", 0.5482, 0.0141, 0.6003], ["O", 0.2601, 0.7878, 0.4765], ["O", 0.3192, 0.2567, 0.4739], ["Ta", 0.7051, 0.645, 0.7342], ["O", 0.7954, 0.1007, 0.7511], ["O", 0.7882, 0.7782, 0.718], ["Ta", 0.5304, 0.43, 0.678], ["Ta", 0.1726, 0.4291, 0.9006], ["O", 0.1335, 0.1118, 0.8014], ["La", 0.4968, 0.4266, 0.9106], ["Ta", 0.7599, 0.7706, 0.5338], ["O", 0.1088, 0.5595, 0.6951], ["Ta", 0.8632, 0.3919, 0.9239], ["O", 0.629, 0.6138, 0.4437], ["O", 0.4826, 0.1645, 0.5337], ["O", 0.55, 0.2507, 0.951], ["O", 0.6135, 0.272, 0.6912], ["O", 0.1138, 0.6259, 0.4454], ["O", 0.821, 0.2405, 0.9023], ["La", 0.3373, 0.8659, 0.9069], ["O", 0.8576, 0.5638, 0.7473], ["O", 0.6232, 0.1326, 0.4446], ["O", 0.1355, 0.9824, 0.7055], ["O", 0.4802, 0.9713, 0.4788], ["La", 0.0247, 0.1216, 0.8915], ["O", 0.0377, 0.7201, 0.9579], ["O", 0.3936, 0.388, 0.9865], ["O", 0.799, 0.2822, 0.4704], ["Ta", 0.4491, 0.3295, 0.5086], ["O", 0.1275, 0.1149, 0.9823], ["O", 0.0128, 0.2945, 0.9507], ["O", 0.5578, 0.4171, 0.6215]]}, "definitions": "The barrier for holes is the channel's valence edge less the insulator's, and that for electrons is the insulator's conduction edge less the channel's. By our own rule, the glass's valence edge passes over one filled level for every 20 anions, which in oxides usually puts it 0.2 to 0.7 eV under the highest, and with nitrogen can put it further. Its conduction edge passes over up to as many empty levels that are spread over fewer than ten atoms.", "run_times": ["r²SCAN and HSE06 on the channel's crystal in our DFT code (8 atoms): 26 s on 16 vCPUs (Intel Xeon).", "melt, quench and vibrations of the glass with PET-MAD, 6 runs (93 atoms): 1,301 to 1,402 s each on 4 vCPUs (AMD EPYC).", "r²SCAN relaxation of the glass in our DFT code, 6 runs (93 atoms): 274 to 782 s each on 16 vCPUs (AMD EPYC, Intel Xeon).", "levels of the glass in our DFT code, once with HSE06 and twice with dielectric-dependent PBE0, 6 runs (93 atoms): 253 to 1,895 s each on 16 vCPUs (AMD EPYC, Intel Xeon).", "melt and quench of the insulator on the channel with PET-MAD, 10 runs (209 atoms): 446 to 1,319 s each on 16 vCPUs (AMD EPYC, Intel Xeon).", "r²SCAN relaxation of the stack in our DFT code, 10 runs (209 atoms): 156 to 554 s each on 16 vCPUs (AMD EPYC, Intel Xeon)."]}